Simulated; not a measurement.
{"formula": "SrGaAlTe4", "space_group": "P4/nbm", "property": "spin–orbit splittings at the band edges", "method": {"name": "r²SCAN with spin–orbit coupling", "program": "dft", "known_error": "In our tests on 11 semiconductors with no atom heavier than tellurium, r²SCAN's split-off energies were typically 5% under the measured ones (in Carrier and Wei, arXiv:cond-mat/0403409), while its gaps are usually too narrow, and its spin splittings have had only one test against measurement (Sakano et al., arXiv:1205.3005)."}, "notes": ["The bands, and so the gap, were made self-consistent with spin–orbit coupling, with no atom moved.", "The crystal has an inversion, which with time reversal keeps every level twofold, so no band's spins are split.", "The remaining notes are on the crystal's structure and ground state.", "Without spin–orbit coupling, a narrow gap in r²SCAN+rVV10 of a compound of Sb, Te, Hg or Tl can be too wide as well as too narrow.", "With spin–orbit coupling a gap in r²SCAN+rVV10 is usually too narrow, so it needn't be nearer the real one than the gap without."], "values": {"r²SCAN_gap_without_the_coupling_eV": 1.22, "r²SCAN_gap_with_the_coupling_eV": 1.03, "valence_top_at": "Γ", "conduction_bottom_at": "Γ", "valence_spin_splitting_meV": 0, "valence_spin_splitting_coefficient_α_eV_Å": 0, "conduction_spin_splitting_meV": 0, "conduction_spin_splitting_coefficient_α_eV_Å": 0}, "structure": {"origin_choice": 2, "cell": {"a": 8.263, "c": 6.711}, "sites": [["Sr", "2a", 0.25, 0.25, 0], ["Ga", "2c", 0.75, 0.25, 0], ["Al", "2d", 0.75, 0.25, 0.5], ["Te", "8m", 0.076, 0.924, 0.2503]], "relaxed_in": "r²SCAN+rVV10", "starting_structure": "a calculated one, made by putting other elements into a structure from the Materials Project or the Crystallography Open Database and relaxing it with the learned potential PET-OMat"}, "ground_state": {"method": "r²SCAN+rVV10", "program": "dft", "energy_above_hull_meV_per_atom": 1, "magnetic_order": "none"}, "notes_on_the_results": {"notes": ["Without the coupling, neither edge is a threefold level that lies clear of the other bands, so no split-off energy is given."]}, "run_times": {"this_property": ["r²SCAN single point, 2 runs (14 atoms): 9 s (24 k-points) and 22 s (96 k-points) on 4 vCPUs (AMD EPYC).", "r²SCAN single point with band energies (14 atoms, 24 k-points, bands at 35 k-points): 11 s on 16 vCPUs (AMD EPYC).", "r²SCAN single point with band energies, 2 runs (14 atoms, 24 k-points): 14 s (bands at 18 k-points) and 18 s (bands at 8 k-points) on 4 vCPUs (AMD EPYC).", "r²SCAN+SOC single point with band energies (14 atoms, 24 k-points, with a search for the band edges over many further k-points): 18 s on 16 vCPUs (AMD EPYC).", "Together these used 12 vCPU-minutes."]}}